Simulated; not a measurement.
{"formula": "GaAl3P4", "space_group": "P-43m", "property": "barrier to an ion's migration", "of": {"ion": "Al", "charge": 3, "mechanism": "interstitial", "path": "the easiest"}, "method": {"name": "HSE06 in a supercell, on paths from nudged elastic bands in the learned potential PET-MAD", "program": "The DFT code, with UPET 0.3.1 and ASE 3.30 for the paths", "known_error": "In our tests on 21 barriers of charged defects in insulators, nearly all of them vacancies, HSE06 missed the measured one by 0.16 eV on average and was too low in 17, where r²SCAN missed by 0.13 eV; none of those had a charge of over 2, for which supercells err more."}, "notes": ["The barrier is the least energy, above the lowest form of one isolated interstitial, at which the hops that were found join into an endless path. The energy to make the interstitial, its binding to other defects, and zero-point motion are left out.", "The supercell has 64 atoms and repeats every 10.9 Å, with the crystal's lattice held. The interstitial is made by adding Al³⁺, against a uniform background charge, so no polaron goes with it. A real interstitial may take a lower charge than that. The lattice is r²SCAN's, and HSE06's own could give another barrier. The potential has no notion of charge, so its own energies may be those of another charge.", "The potential's own values, the hops' lengths and the size corrections come from structures that the learned potential PET-MAD relaxed and DFT didn't. The potential was trained on r²SCAN, and has no notion of charge.", "Each energy has its own size correction, for the strain between the defect and its periodic copies, which the potential finds in a cell of 256 atoms.", "HSE06 samples the supercell's whole zone with one special k-point.", "The search follows a limited number of forms and hops, and can miss a lower path.", "Fixed settings of the search for hops, unless a run says otherwise: BFGS relaxes the defect's forms to 0.015 eV/Å or for 150 steps, whichever comes first. A band starts with 5 to 9 images between its ends, and has springs of 1 eV/Å² and the improved tangent. FIRE moves it to 0.3 eV/Å or for 25 steps, and then, with its top image climbing and looser limits for the others, to 0.04 eV/Å or for 80 steps. A band that passes a resting place is split there. A top image that hasn't settled is then moved on its own, by BFGS. A hop is given up if its ends relax to other places, if over 0.12 eV/Å is left on its top image, or if an atom jumps over 2.2 Å between images. In a larger cell BFGS relaxes each form and saddle to 0.01 eV/Å or for 110 steps, with a saddle kept from moving along its band. Any band still running 120 minutes into the search is stopped, and so is any relaxation at 180 minutes.", "Fixed settings of DFT's correction of a hop: it takes up to 10 quasi-Newton steps, which start from the potential's force constants and move no atom over 0.2 Å. They end once the next is predicted to change the energy by under 0.02 eV, or 0.06 after the last that is allowed, and that change is added. A saddle whose first forces reach 0.15 eV/Å (rms) is also tested by a step off it, if any step is left. HSE06 takes its own such steps after the semilocal functional's, from that one's geometry and force constants wherever it has settled the cell.", "The remaining notes are on the crystal's structure and ground state.", "The gap in r²SCAN is typically 20 to 30% too narrow, by our tests."], "values": {"barrier_eV": 1.38, "path_crosses_the_crystal": "in all three directions", "hops_calculated_in_DFT": [{"between": "form B and form C", "length_Å": 2.33, "direction": "along ⟨111⟩", "saddle_above_the_lowest_form_eV": 1.38}], "neighbours_of_the_moving_ion": {"at_the_limiting_saddle": "3 P at 2.30 to 2.34 Å and 1 Ga at 2.58 Å", "nearest_other_atom_there": "Al at 2.59 Å", "nearest_P_there_had_they_not_moved": "2.29 to 2.35 Å"}, "size_correction_in_the_barrier_eV": 0.01, "by_the_learned_potential_alone": {"barrier_eV": 1.33, "energies_along_the_limiting_hop_without_size_correction_eV": [0.19, 0.45, 1.06, 1.32, 1.15, 0.81, 0.7], "limiting_hop_bows_by_Å": 0.0}}, "structure": {"cell": {"a": 5.474}, "sites": [["Ga", "1a", 0, 0, 0], ["Al", "3c", 0, 0.5, 0.5], ["P", "4e", 0.2502, 0.2502, 0.2502]], "relaxed_in": "r²SCAN", "starting_structure": "an ordered model of a disordered alloy, made by putting other elements into a structure from the Materials Project or the Crystallography Open Database and relaxing it with the learned potential PET-OMat"}, "ground_state": {"method": "r²SCAN", "program": "dft", "energy_above_hull_meV_per_atom": 3, "magnetic_order": "none"}, "notes_on_the_results": {"notes": ["As the potential relaxes it, without DFT, the interstitial can rest in several forms. Form A is at (0.50, 0.50, 0.50), with 4 P at 2.37 Å and 6 Al at 2.86 Å. Form B, which is 0.15 eV higher, is at (0.00, 0.00, 0.50), with 4 P at 2.36 Å and 2 Ga at 2.91 Å. Form C, which is 0.79 eV higher, is at (0.24, 0.24, 0.76), with 1 Ga at 2.55 Å and 6 P at 2.66 to 2.77 Å.", "For comparison, r²SCAN by the DFT code puts the limiting saddle 1.37 eV above the same form of the interstitial, with the same correction for the cell's size, where HSE06 has 1.38.", "On the interstitial and the saddle as r²SCAN had relaxed them, HSE06 found forces of 0.06 and 0.06 eV/Å (rms), so small that the gain from relaxing was only estimated.", "In the supercell the potential has 1.32 eV for the saddle that limits its own easiest path, and on the same structures, with no atom moved, a second potential, PET-OMat, has 1.33 eV."]}, "run_times": {"this_property": ["HSE06 single point, 3 runs: from 7 s (8 atoms, 32 k-points) to 33 s (65 atoms, 1 k-point, charged cell) on 16 vCPUs (AMD EPYC), summing to 72 s.", "r²SCAN single point, 6 runs: from 3 s (8 atoms, 32 k-points) to 17 s (65 atoms, 1 k-point, charged cell) on 4 vCPUs (AMD EPYC), summing to 80 s.", "The learned potential PET-MAD, relaxations and nudged elastic bands for an interstitial's hops (65 atoms, at least 2 paths, minima and saddles relaxed again with 257 atoms): 90 s on 16 vCPUs (AMD EPYC).", "The learned potential PET-MAD, finite-difference Hessian to precondition DFT's steps, 2 runs (65 atoms): 40 to 41 s each on 4 vCPUs (Intel Xeon).", "Together these used 54 vCPU-minutes."]}}